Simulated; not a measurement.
{"material": "amorphous SiO₂/largely crystalline HfO₂ with an oxide layer of 75% Tb and 25% Y", "family": "dipole layers between amorphous silica and largely crystalline hafnia", "design": {"dopant": "Tb", "codopant": "Y", "share": 25}, "added_cations_1e14_per_cm2": {"Tb": 5.44, "Y": 1.81}, "method": "Learned potentials made this structure. NEP89 quenched the two films, and PET-MAD relaxed them, and then, with every mass set to 25 u, melted the middle of the stack at 5000 K, held it at 3200 K for 4.5 ps, cooled it to 1400 K in 9 ps and then to 100 K, and relaxed it. r²SCAN in our DFT code at 500 eV (PAW, Γ point, dipole correction) then relaxed it for up to 12 steps, towards 0.12 eV/Å. Atoms tagged 0 stayed where the potentials put them, and those tagged 2 moved as one body. The undoped stacks' and crystalline oxides' values were calculated beforehand in our DFT code, with the same PAW files. A threshold shift is the vacuum step of a blank, which is the same stack with a layer of HfO₂, less this stack's. The learned potential is poor for open 4f shells, so it melted Y in place of Tb, and only the DFT relaxation tells the two apart. There Tb is trivalent, with its 4f electrons held in the core, so their levels are left out of the gap.", "check_against_measurements": "This method missed its check: for six elements, differences between mean shifts were 0.32 V off, where 0.25 was allowed and predicting no change gives 0.44. That supports a large change's direction, and not its size. The other quantities are unchecked. No measured shift was compared for Tb. Measured with Y alone, in other stacks: −0.14 V for 0.1 nm of its oxide, and −0.22 V for 0.7 nm (Zheng et al., IEEE Transactions on Electron Devices, 2022).", "limits": "There is no silicon channel, gate metal or fixed charge, and the layer was put at the interface by hand. The potentials have no explicit long-range electrostatics. PET-MAD's energies favour large dipoles more than r²SCAN's do, so it probably exaggerates differences between layers. The slab's free faces can set its gap. The melt's height is fixed by an assumed volume for each oxide, which the added thickness mostly repeats.", "note": "This is one small glass. Its step scatters from glass to glass by 0.6 to 1.2 V, depending on the layer, so only the mean of many is a prediction. A state's shares are as our DFT code divides it among the atoms, and another division would give other shares.", "caution": "Some of these results are doubtful; see the notes after them.", "zero_of_the_shifts": "The blank only adds HfO₂ to HfO₂, which should shift nothing, yet its vacuum step lies 0.26 ± 0.05 V from that of the stack with no layer, for an unknown cause. So the zero of these shifts is unsure by about that much, and those from the blank were mostly more negative than the measured ones.", "threshold_shift_of_all_cells_V": {"mean": -0.45, "standard_error": 0.07, "cells": 126, "mean_from_the_stack_with_no_layer": -0.193}, "r2SCAN": {"vacuum_step_hafnia_less_silica_eV": -0.922, "slab_gap_eV": 4.34, "highest_filled_state_shares": {"O": 0.95, "Si": 0.0, "Hf": 0.04, "Tb": 0.0, "Y": 0.0}, "lowest_empty_state_shares": {"O": 0.41, "Si": 0.0, "Hf": 0.59, "Tb": 0.0, "Y": 0.0}, "threshold_shift_V": -0.603, "largest_force_left_eV_per_angstrom": 0.539, "dopants": {"Tb": {"effective_coordination_number": 5.47, "oxygen_bond_angstrom": 2.273, "share_of_its_oxygens_on_Si": 0.48, "share_of_its_oxygens_on_Hf": 0.59}, "Y": {"effective_coordination_number": 5.88, "oxygen_bond_angstrom": 2.307, "share_of_its_oxygens_on_Si": 0.46, "share_of_its_oxygens_on_Hf": 0.54}}, "Si_O_Si_bridges": 42, "oxygens_on_one_Si": 12, "O_O_bonds": 0}, "structure_from_the_learned_potentials": {"cell_angstrom": [10.5, 10.5, 29.0], "elements": "O Si Si O O O Si O O O O Si O Si Si O Si Si O O O Si Si O O O O O O O O O Si O O O Si Si O O O Si O O O O Si O Si O Si O O O O Si O O Si Si O O Si Si O O Si O Si O O O Hf O O Hf O O Hf O O O Hf Hf Hf O O Hf O O Hf O O Hf O O O Hf O O O O O O Hf Hf O O O O O O O O O O O Hf Hf O O O O O O Hf Hf O O Hf O O Hf Hf Hf O O O O Hf O Hf Hf Hf O O O O Tb Tb O Y O O O O O Y Tb O Tb Tb Tb O", "tags": "11011110011110101111101110110111100101000000001100000110011111001001000012212211222112212211122211111112211121121222122111212212221122222111122111111111111111111111", "positions_angstrom": [[1.406, 2.565, 9.76], [1.873, 8.103, 9.416], [0.545, 3.571, 8.824], [0.436, 2.235, 12.44], [10.185, 4.326, 9.997], [8.214, 2.167, 13.926], [5.42, 2.233, 11.781], [4.433, 6.752, 5.237], [5.133, 9.379, 5.733], [8.32, 9.457, 10.434], [4.851, 5.469, 9.477], [8.701, 4.937, 10.389], [9.102, 7.731, 12.392], [8.955, 9.348, 6.873], [4.437, 9.024, 11.115], [5.259, 4.156, 5.293], [0.403, 9.315, 14.643], [0.157, 7.81, 12.058], [0.804, 8.932, 13.101], [5.314, 2.065, 10.163], [5.834, 1.76, 14.873], [8.358, 6.497, 8.127], [2.979, 0.647, 12.518], [5.726, 3.631, 12.533], [3.911, 1.983, 12.395], [4.256, 7.725, 7.674], [8.739, 4.815, 11.982], [10.37, 0.351, 14.559], [6.817, 6.023, 8.051], [3.838, 9.802, 12.462], [0.942, 6.485, 12.613], [3.181, 8.812, 10.104], [5.916, 0.739, 9.365], [9.848, 2.943, 7.85], [9.446, 10.3, 8.087], [5.397, 7.904, 11.712], [4.066, 5.213, 5.671], [0.764, 1.591, 10.913], [5.896, 3.523, 7.703], [5.955, 1.586, 5.778], [10.474, 4.151, 5.56], [6.244, 3.152, 6.157], [1.408, 8.662, 7.91], [2.59, 8.597, 5.67], [10.284, 9.016, 5.948], [8.441, 7.936, 7.447], [7.002, 1.103, 13.943], [9.898, 1.027, 10.362], [6.064, 0.06, 6.391], [7.864, 3.404, 5.971], [1.165, 8.214, 6.377], [2.559, 4.74, 5.223], [1.379, 4.453, 7.726], [7.486, 1.087, 9.246], [1.934, 0.556, 11.28], [1.242, 4.994, 6.175], [0.971, 6.608, 6.206], [2.444, 6.581, 9.191], [0.71, 1.608, 14.025], [8.796, 0.158, 9.532], [5.486, 10.027, 10.355], [7.316, 4.248, 9.824], [9.262, 3.897, 6.635], [3.867, 6.323, 8.464], [0.67, 8.134, 10.517], [5.434, 0.229, 7.891], [4.122, 8.143, 6.076], [8.772, 6.424, 9.697], [6.134, 4.733, 8.764], [9.126, 5.378, 7.277], [7.634, 10.082, 6.234], [3.843, 5.244, 7.27], [5.557, 0.394, 19.423], [5.562, 7.714, 21.96], [5.561, 10.437, 21.767], [2.291, 5.582, 19.508], [9.062, 7.713, 21.959], [7.314, 5.227, 23.721], [9.187, 6.606, 15.933], [4.153, 3.009, 16.487], [9.064, 10.437, 21.767], [0.311, 2.787, 23.771], [9.062, 3.934, 23.348], [9.007, 5.288, 19.572], [6.286, 2.493, 16.779], [3.811, 5.228, 23.722], [9.06, 2.463, 21.959], [4.801, 7.843, 18.842], [3.811, 8.036, 23.773], [7.312, 2.786, 23.777], [9.016, 9.206, 19.48], [6.545, 9.04, 19.233], [6.384, 4.329, 15.609], [9.063, 9.184, 23.35], [0.312, 8.036, 23.773], [0.313, 10.478, 23.724], [3.808, 9.512, 19.183], [3.339, 2.788, 18.295], [3.718, 4.109, 19.816], [5.362, 8.11, 16.915], [7.279, 6.278, 20.13], [0.201, 1.214, 20.144], [9.03, 7.999, 17.911], [0.311, 5.228, 23.722], [2.063, 3.934, 23.348], [5.711, 6.208, 16.201], [4.006, 6.561, 20.225], [7.288, 10.054, 14.331], [7.312, 10.476, 23.724], [3.739, 1.337, 20.069], [5.5, 2.728, 18.67], [9.064, 5.187, 21.764], [0.344, 6.257, 20.001], [2.063, 10.436, 21.767], [5.563, 5.188, 21.765], [5.563, 2.463, 21.961], [1.951, 4.269, 17.97], [5.563, 3.934, 23.348], [7.312, 6.599, 22.248], [9.699, 8.549, 15.421], [7.631, 3.747, 19.766], [5.487, 5.733, 18.137], [2.063, 2.462, 21.959], [6.053, 0.531, 17.422], [3.812, 2.787, 23.774], [3.812, 1.347, 22.25], [5.77, 4.603, 19.776], [7.313, 8.035, 23.775], [2.061, 5.187, 21.765], [2.062, 9.183, 23.349], [9.0, 5.414, 17.518], [4.263, 5.964, 14.929], [0.311, 6.598, 22.247], [5.563, 9.184, 23.35], [0.311, 1.348, 22.248], [2.062, 7.714, 21.957], [3.812, 10.478, 23.725], [0.757, 6.297, 16.091], [2.298, 4.603, 13.857], [1.929, 0.193, 19.637], [8.271, 2.559, 17.294], [7.311, 1.348, 22.25], [3.812, 6.599, 22.247], [8.857, 2.06, 19.202], [2.234, 1.018, 13.91], [7.312, 7.155, 15.469], [7.285, 1.136, 20.176], [10.111, 3.627, 19.073], [7.544, 4.155, 13.719], [0.006, 3.879, 16.88], [1.726, 8.885, 15.497], [7.288, 9.323, 16.625], [0.514, 2.882, 14.937], [6.42, 1.05, 12.371], [0.572, 9.168, 19.327], [2.749, 7.074, 18.177], [2.029, 1.299, 18.02], [0.282, 4.462, 13.103], [1.031, 8.09, 17.447], [8.824, 0.136, 18.267], [4.127, 3.646, 14.4], [2.296, 6.715, 14.463], [7.326, 8.896, 12.176], [9.333, 5.041, 14.708]]}, "structure_after_r2SCAN": {"cell_angstrom": [10.5, 10.5, 29.0], "elements": "O Si Si O O O Si O O O O Si O Si Si O Si Si O O O Si Si O O O O O O O O O Si O O O Si Si O O O Si O O O O Si O Si O Si O O O O Si O O Si Si O O Si Si O O Si O Si O O O Hf O O Hf O O Hf O O O Hf Hf Hf O O Hf O O Hf O O Hf O O O Hf O O O O O O Hf Hf O O O O O O O O O O O Hf Hf O O O O O O Hf Hf O O Hf O O Hf Hf Hf O O O O Hf O Hf Hf Hf O O O O Tb Tb O Y O O O O O Y Tb O Tb Tb Tb O", "tags": "11011110011110101111101110110111100101000000001100000110011111001001000012212211222112212211122211111112211121121222122111212212221122222111122111111111111111111111", "positions_angstrom": [[1.477, 2.548, 9.64], [1.882, 8.133, 9.4], [0.545, 3.571, 8.824], [0.659, 2.331, 12.24], [10.237, 4.332, 10.016], [8.589, 2.126, 13.139], [5.447, 2.3, 11.603], [4.433, 6.752, 5.237], [5.133, 9.379, 5.733], [8.438, 9.423, 10.638], [4.852, 5.467, 9.477], [8.729, 4.963, 10.317], [9.317, 7.675, 12.688], [8.955, 9.348, 6.873], [4.464, 9.003, 11.092], [5.259, 4.156, 5.293], [0.455, 9.607, 14.568], [0.264, 7.952, 11.975], [0.919, 9.024, 13.074], [5.283, 2.042, 10.006], [6.434, 2.2, 14.478], [8.358, 6.497, 8.127], [3.072, 0.694, 12.434], [5.788, 3.756, 12.187], [3.968, 2.05, 12.279], [4.256, 7.725, 7.674], [8.77, 4.996, 11.88], [10.393, 0.603, 14.369], [6.817, 6.023, 8.051], [3.912, 9.826, 12.435], [1.159, 6.643, 12.264], [3.19, 8.799, 10.108], [5.945, 0.685, 9.36], [9.848, 2.943, 7.85], [9.446, 10.3, 8.087], [5.347, 7.825, 11.684], [4.066, 5.213, 5.671], [0.887, 1.56, 10.793], [5.896, 3.523, 7.703], [5.955, 1.586, 5.778], [10.474, 4.151, 5.56], [6.244, 3.152, 6.157], [1.408, 8.662, 7.91], [2.59, 8.597, 5.67], [10.284, 9.016, 5.948], [8.441, 7.936, 7.447], [7.325, 1.208, 13.526], [10.014, 0.962, 10.31], [6.064, 0.06, 6.391], [7.864, 3.404, 5.971], [1.165, 8.214, 6.377], [2.559, 4.74, 5.223], [1.379, 4.453, 7.726], [7.524, 0.965, 9.307], [2.066, 0.542, 11.163], [1.242, 4.994, 6.175], [0.971, 6.608, 6.206], [2.438, 6.596, 9.193], [0.836, 1.787, 13.846], [8.852, 0.06, 9.602], [5.52, 9.951, 10.307], [7.378, 4.235, 9.747], [9.262, 3.897, 6.635], [3.867, 6.323, 8.464], [0.615, 8.338, 10.418], [5.434, 0.229, 7.891], [4.122, 8.143, 6.076], [8.822, 6.459, 9.666], [6.134, 4.733, 8.764], [9.126, 5.378, 7.277], [7.634, 10.082, 6.234], [3.843, 5.244, 7.27], [5.623, 0.957, 18.947], [5.612, 8.388, 21.404], [5.611, 11.111, 21.21], [2.406, 6.122, 18.976], [9.112, 8.387, 21.402], [7.364, 5.901, 23.165], [9.192, 6.927, 14.812], [4.282, 3.283, 15.98], [9.114, 11.111, 21.211], [0.361, 3.461, 23.215], [9.112, 4.608, 22.792], [8.97, 6.198, 18.858], [6.389, 2.974, 16.383], [3.861, 5.902, 23.165], [9.11, 3.137, 21.402], [4.762, 8.415, 18.182], [3.861, 8.71, 23.217], [7.361, 3.46, 23.22], [9.406, 10.191, 19.254], [6.382, 9.611, 18.696], [6.41, 4.717, 15.179], [9.113, 9.858, 22.794], [0.362, 8.71, 23.217], [0.362, 11.152, 23.168], [3.805, 10.135, 18.556], [3.43, 3.358, 17.785], [3.797, 4.677, 19.337], [5.685, 8.547, 16.345], [7.205, 6.911, 19.588], [0.141, 1.734, 19.572], [9.015, 8.548, 18.195], [0.361, 5.902, 23.165], [2.112, 4.608, 22.792], [5.896, 6.651, 15.633], [4.084, 7.191, 19.668], [7.462, 10.209, 14.086], [7.362, 11.15, 23.168], [3.792, 1.948, 19.547], [5.58, 3.271, 18.228], [9.113, 5.861, 21.208], [0.454, 6.897, 19.313], [2.112, 11.11, 21.21], [5.612, 5.862, 21.209], [5.612, 3.137, 21.405], [2.11, 4.849, 17.404], [5.612, 4.608, 22.792], [7.361, 7.273, 21.692], [9.673, 8.88, 15.324], [7.71, 4.48, 19.117], [5.479, 6.233, 17.56], [2.112, 3.136, 21.402], [6.186, 1.046, 16.976], [3.862, 3.461, 23.218], [3.861, 2.021, 21.693], [5.826, 5.228, 19.249], [7.362, 8.71, 23.219], [2.111, 5.862, 21.209], [2.112, 9.858, 22.793], [8.92, 6.333, 16.763], [4.332, 6.344, 14.578], [0.361, 7.272, 21.691], [5.613, 9.858, 22.794], [0.36, 2.022, 21.692], [2.111, 8.388, 21.401], [3.862, 11.152, 23.168], [0.706, 6.595, 15.45], [2.388, 4.933, 13.588], [2.104, 0.757, 19.043], [8.398, 3.19, 16.726], [7.361, 2.022, 21.694], [3.861, 7.273, 21.691], [8.939, 2.833, 18.638], [2.293, 1.04, 13.795], [7.291, 7.321, 14.316], [7.422, 1.742, 19.619], [10.126, 4.444, 18.468], [7.663, 4.044, 13.481], [0.139, 4.502, 16.301], [1.708, 9.214, 15.478], [7.538, 9.845, 16.557], [0.738, 3.115, 14.662], [6.417, 1.102, 12.14], [0.792, 9.754, 18.863], [2.762, 7.574, 17.61], [2.032, 1.975, 17.533], [0.481, 4.59, 12.711], [0.677, 8.22, 17.232], [8.931, 0.734, 17.716], [4.261, 4.103, 13.987], [2.377, 7.119, 14.159], [7.314, 8.672, 12.359], [9.486, 5.028, 14.3]]}, "notes_on_the_results": {"known_limit": "Where our DFT code holds a lanthanide's 4f shell in the core, it uses pslibrary's PAW files with an added f projector. That projector was set by agreement with VASP, so a repeat in VASP isn't wholly independent. "}, "run_times": ["melt and quench of 2 cells with the learned potential PET-MAD, 64 runs (164 atoms): 2,499 to 4,549 s each on 4 vCPUs (AMD EPYC, Intel Xeon).", "r²SCAN relaxation in our DFT code, 127 runs (164 atoms): 147 to 1,082 s each on 16 vCPUs (AMD EPYC, Intel Xeon).", "HSE06 single point in our DFT code, 4 runs (164 atoms): 562 to 1,181 s each on 16 vCPUs (AMD EPYC, Intel Xeon)."]}